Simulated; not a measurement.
{"formula": "Ni5Ga2Si", "space_group": "I4/mmm", "property": "optical response and colour of a metal", "method": {"name": "r²SCAN", "program": "dft", "known_error": "In our tests on 21 metals, its reflectance near 633 nm missed the measured one by 4 percentage points in the median, but by 19 to 28 in copper, TiN and AuAl₂, and in an earlier test by 38 in VN."}, "notes": ["The spectrum is that of independent particles, without local fields or spin–orbit coupling. The free electrons' damping isn't calculated, but taken as 0.1 eV. The transitions between bands are smeared by 0.1 eV, and their lifetimes, which would smooth peaks and dips, are left out.", "A reflectance is a flat surface's at normal incidence, and the colour is that of its mirror reflection in daylight. They and ε are means over polarisations. The film is free-standing and has that mean ε, and the sunlight is AM1.5G. The sphere is far smaller than the wavelength, and a value for a range is a mean over photon energy.", "The lowest plasmon is taken as the first energy at which ε₁ rises through zero with an ε₂ under 2, or under 5 if that zero is sharp. The strongest peak of energy loss can lie far higher. Over 8 eV ε₁ often grazes zero, so the plasmon can be many eV wide, and another zero could have counted. Its energy hasn't been tested against measurement."], "structure": {"cell": {"a": 3.637, "c": 13.535}, "sites": [["Ni", "2a", 0, 0, 0], ["Ni", "8g", 0, 0.5, 0.1212], ["Ga", "4e", 0, 0, 0.2442], ["Si", "2b", 0, 0, 0.5]], "relaxed_in": "r²SCAN", "starting_structure": "a calculated one from the Alexandria database"}, "values": {"unscreened_plasma_energy_of_free_electrons_eV": 4.03, "least_unscreened_plasma_energy_over_polarisations_eV": 3.87, "polarisation_of_plasmon_and_onset": "along c", "lowest_plasmon_eV": 18.11, "interband_onset_eV": null, "reflectance_percent": {"450 nm": 48, "550 nm": 57, "633 nm": 62, "650 nm": 63}, "permittivity_at_633_nm": {"ε1": -8.9, "ε2": 18}, "interband_ε2": {"0.5 eV": 51, "0.75 eV": 54, "1 eV": 61, "1.25 eV": 44, "1.5 eV": 28, "2 eV": 17, "3 eV": 8.2, "5 eV": 11}, "plasmonic_quality_−ε1/ε2_at_633_nm": 0.49, "colour_CIELAB": {"L*": 80, "a*": 1, "b*": 9, "C*": 9}, "sunlight_absorbed_by_an_opaque_piece_percent": 38, "daylight_through_a_10_nm_film_percent": 29, "width_of_hyperbolic_range_eV": 0.0, "absorption_of_a_small_sphere_in_water_um2_per_um3": {"400 to 700 nm": 21, "700 to 1350 nm": 4.1}, "mean_interband_ε2_from_800_to_2500_nm": 49}, "ground_state": {"method": "r²SCAN", "program": "dft", "energy_above_hull_meV_per_atom": 88, "magnetic_order": "none"}, "notes_on_the_results": {"notes": ["The free electrons' plasma energy is 4.03 eV (3.9 across c and 4.3 along c). The plasmon is given for light polarised along c, where the crystal conducts best. That polarisation's ε₁ first rises through zero at 0.62 eV, but with an ε₂ of 70 that is too damped to count as a plasmon. The lowest zero that is sharp, or has little loss, is the plasmon at 18.11 eV.", "Up to 8 eV, the mean ε₂ of the transitions between bands has local peaks of 60 at 1.0 eV and 14 at 4.7 eV. For light polarised along c, the ε₂ of the transitions between bands is already over 1 at 0.3 eV, the lowest energy that is looked at, so no onset is given. A clear window, in which it stays under 1 just above the plasmon, is looked for only where the plasmon lies under 5 eV.", "At 633 nm, by axis, ε is −5.8 + 16i across c and −15 + 22i along c. Depending on the polarisation, it reflects 58% across c and 70% along c, a contrast of 12 points.", "Between 0.5 and 5 eV, a small sphere of it in water absorbs with its most prominent peak at 3.14 eV, where its cross-section for each volume is 36 μm² per μm³ and ε is −2.3 + 7.7i for the polarisation that absorbs most. By 5 eV that cross-section has risen further, to 44. The sphere's plasmon needs ε₁ near −3.5 and a small ε₂.", "From 5.10 eV to 5.89 eV, ε₁ is negative for one polarisation and positive for another, and that is the widest of several such stretches. But to count as hyperbolic it has to be larger in size than ε₂ in both, and no such range is 0.05 eV wide. Within that stretch it comes nearest at 5.31 eV, where ε is 1.6 + 11i across c and −1.4 + 9.8i along c."]}, "run_times": {"this_property": ["r²SCAN single point with independent-particle optics (8 atoms, 800 k-points, 400-point k-mesh for the optics, 117 bands, k·p interpolation between the k-points): 66 s on 4 vCPUs (AMD EPYC)."]}}